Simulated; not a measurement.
{"formula": "Si", "space_group": "I-43m", "property": "Pockels effect", "method": {"name": "r²SCAN perturbation theory for χ⁽²⁾, the Raman tensors, the Born charges and the vibrations at Γ, in a clamped cell at 0 K and at low optical frequency", "program": "The DFT code, with our own scripts for combining those by Veithen, Gonze and Ghosez's formula", "known_error": "In our tests on three crystals whose gaps in r²SCAN are under 1.5 eV, CdSe's r was 0.9 times the measured one, GaAs's 1.4 times, and CuCl's had the wrong sign."}, "notes": ["r is in Voigt's notation, with x, y and z along a, b and c. Symmetry gives the entries that aren't listed, and all change sign in the inverted crystal.", "Each largest value is over all polarisations of the light and directions of the field. The field's sense, which isn't given, is the one that makes r positive, and its parts' signs follow that.", "A field E changes the refractive index n by −n³rE/2.", "A direction in square brackets is a lattice vector's.", "The remaining notes are on the crystal's structure and ground state.", "The gap in r²SCAN is typically 20 to 30% too narrow, by our tests."], "caution": "The crystal's structure or ground state is in some doubt; see the notes after the results.", "structure": {"cell": {"a": 10.061}, "sites": [["Si", "2a", 0, 0, 0], ["Si", "8c", 0.1357, 0.1357, 0.1357], ["Si", "12d", 0.25, 0.5, 0], ["Si", "24g", 0.0847, 0.0847, 0.3567]], "relaxed_in": "r²SCAN", "starting_structure": "a calculated one from the Alexandria database"}, "values": {"largest_r_pm_per_V": 0.76, "largest_n3r_pm_per_V": 27.3, "largest_n3r_over_the_permittivity_along_the_field_pm_per_V": 2.5, "of_the_largest_r": {"light_polarised": "along [111]", "field": "along [111]", "electrons_part_pm_per_V": 0.75, "ions_part_pm_per_V": 0.02, "clamped_permittivity_along_the_field": 10.9, "vibrations_that_give_most": [{"frequency_cm-1": 465, "part_pm_per_V": 0.02, "kinetic_energy": "100% on Si"}, {"frequency_cm-1": 439, "part_pm_per_V": 0.02, "kinetic_energy": "100% on Si"}, {"frequency_cm-1": 356, "part_pm_per_V": -0.01, "kinetic_energy": "100% on Si"}]}, "r_pm_per_V": {"r41": 0.66}, "electrons_parts_pm_per_V": {"r41": 0.65}, "ions_parts_pm_per_V": {"r41": 0.01}, "refractive_index": 3.296}, "measured": ["Measured on Si (diamond, Fd-3m): refractive index 3.4 (300 K).", "Measured on Si (Fd-3m): refractive index 3.4179 (at 10000 nm, 300 K).", "Measured on Si (Fd-3m): refractive index 3.45 (300 K)."], "ground_state": {"method": "r²SCAN", "program": "dft", "energy_above_hull_meV_per_atom": 108, "magnetic_order": "none"}, "notes_on_the_results": {"notes": ["The electrons' response keeps r²SCAN's own gap, which is about 1.6 eV on its k-mesh, though a mesh can miss the band edges. The cell is clamped, as above its acoustic resonances, so the part that a piezoelectric strain adds is left out.", "The product n³r is largest for about the same light and field as r.", "The ratio of n³r to the clamped permittivity along the field is largest for about the same light and field as r.", "The remaining notes are on the crystal's structure and ground state.", "Another structure of this formula, a measured one (COD 4104917) in space group Fd-3m, lies 108 meV per atom below the crystal."]}, "run_times": {"this_property": ["r²SCAN DFPT Raman tensors and χ⁽²⁾ with their ground state (23 atoms, 3×3×3 k-mesh, 5×5×5 k-mesh for the density and further k-points of its own for the field's response): 3.3 min on 16 vCPUs (Intel Xeon).", "r²SCAN DFPT Γ-point phonons, permittivity and Born charges with their ground state (23 atoms, 3×3×3 k-mesh, 4×4×4 k-mesh for the density and further k-points of its own for the field's response): 90 s on 16 vCPUs (Intel Xeon).", "Together these used 77 vCPU-minutes."]}}